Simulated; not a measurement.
{"step": "Si• + H₂O → Si–OH + H", "site": "a dangling bond on Si, backed by two O and one Ge", "place": "1.1 Å into the amorphous SiO₂ from interface 2, Ge(001) under SiO₂", "stack": "SiO₂ on Ge(001)", "series": ["a molecule that passivates one dangling bond and frees an H atom (at H101, a dangling bond on Si, backed by two O and one Ge) in a stack of SiO₂ on Ge(001), by the molecule", "the step X• + H₂O → X–OH + H (X is the site's own atom), at the dangling bonds in a stack of SiO₂ on Ge(001)"], "model": "The clean cell has 201 atoms and is 11.4 × 11.4 Å in the plane. It repeats 17 Å of Ge and 12 Å of amorphous SiO₂, with no vacuum. In the plane the Ge has r²SCAN's lattice constant (a = 5.677 Å). The film is one small, fully bonded network of about 2.2 g/cm³, which stands in for the glass. The channel's atoms with one, two and three bonds to O number 2, 5 and 0 at interface 1, and 2, 6 and 0 at interface 2. The cell is one of 48 networks that were annealed by switching bonds under a model of springs, with four H atoms on chosen sorts of site. The learned potential PET-MAD relaxed the lowest, and r²SCAN chose among eight for a low energy, a clean gap, a small field in the channel and a usual density. The cell was aged until 47 anneals and pushes with PET-MAD proposed nothing that r²SCAN put 0.01 eV lower. r²SCAN then relaxed its atoms and its period. A real interface has many local structures, and this is only one.", "method": "Plane-wave PAW DFT in our DFT code, with waves that fade out about a cutoff of 510 eV and end at 561, the one k-point (¼, ¼, ¼) and 0.01 eV of Gaussian smearing. A model of springs sketched routes for this step, with its possible partners and the sides from which they meet. PET-MAD and another learned potential followed those, and proposed 8 routes. The meta-GGA r²SCAN took a single point at each one's top, and relaxed the ends of the lowest 5, with all atoms free in a fixed lattice. It ran a climbing-image nudged elastic band of five inner images on 1 of them. The screened hybrid HSE06 then relaxed that route's ends and band again. The values in the double range-separated hybrid HISS and the long-range corrected hybrid LC-ωPBE are single points on HSE06's structures. The values in r²SCAN+rVV10 and the GGA RPBE are single points on r²SCAN's structures. The periodic images of each stage's fitted dipole are removed by this study's own model of layered dielectrics. Every functional's start, top and end were solved with a search for lower electronic states. This is one step at one site of one model, and another mechanism can be lower. The energies have no vibrations, tunnelling or temperature.", "known_errors": "Against 10 measured activation energies of H₂'s reaction with dangling bonds and of the H's loss, with zero-point terms, HSE06 was 0.35 eV off on average (16% of their size). That missed our marks, but beat predicting no change between like cases. The others' mean misses were: HISS 0.36 eV (17%), r²SCAN 0.39 eV (18%). At the Si and Ge of a channel, its barriers counted from H₂ in the gas were on average 0.33 eV too low (21%), and its energies to free an H atom 0.48 eV too high (18%). Some of the measured barriers count from H₂ dissolved in the oxide, which could move that first error by 0.1 eV (6%) either way. Those are all in Si, SiGe, SiC or SiO₂, and no other material's, passivant's or step's energy was checked. In 162 cases drawn at random, a wider search from another seed found a top over 0.1 eV lower in r²SCAN for 11, by up to 1.05 eV (65% of its barrier). In 124 cases, VASP's r²SCAN barrier on the same structures differed by 0.01 eV on average (0.9%). A site alone was relaxed once from the clean stack's structure, with no search for lower forms. ", "notes": ["In HSE06 the step between the relaxed ends differs from its name, as Si100–O202 is bonded at both ends.", "In HSE06 and r²SCAN the H that is given off ends bonded to Ge11, and not as a free atom.", "In HSE06 the program warned that an end may lie above its minimum, which would make the barrier from it too low.", "In HSE06 the path passes a well of at least 0.43 eV, so it is more than one step, and only one of its tops was climbed.", "In HSE06 the path dips at least 0.15 eV under its end on that side of the top, so the barrier from that dip is higher.", "In r²SCAN the start reacted as it relaxed, so it was relaxed again with Si100–O202 held apart, at about a learned potential's distance. It is no minimum, and energies that count from it depend on that distance.", "In r²SCAN the path passes a well of at least 0.86 eV, so it is more than one step, and only one of its tops was climbed.", "In r²SCAN the path dips at least 0.86 eV under its start on that side of the top, so the barrier from that dip is higher.", "The two paths differ in whether Ge3–Ge11 and Si100–O202 change, so some of the functionals' spread may come from that.", "In HSE06, HISS, r²SCAN, r²SCAN+rVV10 and RPBE the start has an electron in the stack's own bands, or on atoms further from the site. Its energy then may depend on this thin cell, so no barrier or reaction energy uses it.", "In LC-ωPBE the start has spin or a change of bonds elsewhere in the stack. Its energy then depends on this thin cell, so no barrier or reaction energy uses it."], "conventions": "The reaction energy is the end's less the start's. Each is this route's own local minimum, with the reactants or the products side by side, and their lowest form can lie well under it. Atoms keep their numbers in the clean stack, but for added ones and the site's own H, which follow those, and z runs across the layers. Each near atom is given in one periodic image, so a bond may cross the cell's edge. An IAO charge is an atom's charge in our DFT code's intrinsic atomic orbitals.", "bonds_in_HSE06": {"broken": ["Ge3–Ge11", "O202–H204"], "formed": ["Ge11–H204"]}, "reverse_barrier_eV": {"HSE06": 0.91, "HISS": 0.98, "LC-ωPBE": 1.04, "r²SCAN": 0.89, "r²SCAN+rVV10": 0.87, "RPBE": 0.82}, "eV over the neutral dangling bond alone and H₂O in the gas": {"top": {"HSE06": 0.38, "HISS": 0.37, "LC-ωPBE": 0.46, "r²SCAN": 0.07, "r²SCAN+rVV10": -0.14, "RPBE": 0.76}, "end": {"HSE06": -0.54, "HISS": -0.61, "LC-ωPBE": -0.58, "r²SCAN": -0.82, "r²SCAN+rVV10": -1.01, "RPBE": -0.06}}, "agreement_of_the_functionals": "The hybrids' path and the others' are different steps, so their values can't be compared.", "paths": {"HSE06": {"distance_along_it_angstrom": [0.0, 1.06, 2.04, 3.27, 4.5, 5.46, 6.56], "uncorrected_energy_eV": [0.0, 0.07, 1.53, 0.78, 0.46, 0.89, 0.61], "lengths_angstrom": {"Ge3–Ge11": [2.42, 2.43, 2.41, 2.48, 2.47, 2.53, 2.75], "Ge11–H204": [3.64, 3.69, 2.93, 1.77, 2.82, 2.05, 1.57], "Si100–O202": [1.79, 1.82, 1.69, 1.61, 1.61, 1.61, 1.61], "O202–H204": [1.01, 0.98, 1.33, 2.59, 2.28, 2.68, 2.95]}}, "r²SCAN": {"distance_along_it_angstrom": [0.0, 1.23, 2.49, 3.56, 4.76, 5.61, 6.72], "uncorrected_energy_eV": [0.0, -0.86, 0.57, -0.11, -0.32, -0.32, -0.33], "lengths_angstrom": {"Ge11–H204": [3.6, 3.74, 3.03, 2.49, 1.59, 1.61, 1.58], "Si100–O202": [2.65, 1.81, 1.69, 1.61, 1.62, 1.62, 1.62], "O202–H204": [0.97, 0.99, 1.36, 2.47, 2.83, 2.85, 2.88]}}}, "hydrogen's_vibrations_in_r²SCAN": {"moving_atoms_with_all_others_held": ["H204"], "harmonic_modes_per_cm": {"start": [594, 1188, 3491], "top": ["1572i", 494, 622], "end": [469, 795, 1774]}, "zero_point_energy_to_add_eV": {"barrier": {"H": -0.258, "D": -0.182}, "reverse_barrier": {"H": -0.119, "D": -0.084}, "reaction_energy": {"H": -0.139, "D": -0.098}}}, "rates": {"about": "Estimates as (kT/h) exp(−barrier/kT), with any zero-point term above, and with no entropy or tunnelling. They are for atoms that already lie as at that end, so the supply of a reactant isn't in them. A barrier under 0.15 eV has none, nor has a path with no top between its ends, or an end that is held or that lies over a dip. The isotope ratio is from the harmonic partition functions of the modes above. An error of 0.1 eV is a factor of 18 at 125 °C, and of 6 at 400 °C.", "reverse at 125 °C": {"log10_per_second": {"r²SCAN": 3.2, "r²SCAN+rVV10": 3.4, "RPBE": 4.0}, "spread_in_decades": 0.8, "rate_over_that_with_D_for_every_moving_H": 2.7}, "reverse at 400 °C": {"log10_per_second": {"r²SCAN": 7.4, "r²SCAN+rVV10": 7.5, "RPBE": 7.9}, "spread_in_decades": 0.5, "rate_over_that_with_D_for_every_moving_H": 1.9}}, "electrons_in_HSE06": {"gap of Ge, eV": 0.67, "start": {"iao_charges": {"O202": -0.68, "H203": 0.42, "H204": 0.41, "Si100": 1.44}, "hirshfeld_spins": {"Ge22": 0.02, "Ge9": 0.02, "Ge6": 0.02, "Ge25": 0.02}}, "top": {"iao_charges": {"O202": -0.73, "H203": 0.41, "H204": 0.12, "Si100": 1.47}, "hirshfeld_spins": {"H204": 0.29, "O202": 0.14, "Ge3": 0.09, "Ge11": 0.04}, "localised orbitals over the valence edge of Ge": [{"eV": 0.75, "spin": "up", "filling": 1.0, "largest_shares": {"H204": 0.37, "O202": 0.12}}]}, "end": {"iao_charges": {"O202": -0.85, "H203": 0.4, "H204": -0.01, "Si100": 1.49}, "hirshfeld_spins": {"Ge3": 0.27, "Ge12": 0.15, "Ge8": 0.07, "H204": 0.06}, "localised orbitals over the valence edge of Ge": [{"eV": 0.32, "spin": "up", "filling": 1.0, "largest_shares": {"Ge3": 0.22, "Ge12": 0.14, "H204": 0.07, "Ge8": 0.07}}]}}, "ends_in_HSE06": {"start": [{"atom": "O202", "bonds_angstrom": {"H203": 0.997, "H204": 1.013, "Si100": 1.792}, "bond_angles_degrees": [111.6, 115.5, 129.5]}, {"atom": "H203", "bonds_angstrom": {"O202": 0.997}}, {"atom": "H204", "bonds_angstrom": {"O202": 1.013}}, {"atom": "Si100", "bonds_angstrom": {"O150": 1.57, "O140": 1.595, "O202": 1.792, "Ge8": 2.35}, "bond_angles_degrees": [97.0, 101.8, 105.9, 109.3, 115.8, 124.3]}], "end": [{"atom": "O202", "bonds_angstrom": {"H203": 0.966, "Si100": 1.611}, "bond_angles_degrees": [126.4]}, {"atom": "H203", "bonds_angstrom": {"O202": 0.966}}, {"atom": "H204", "bonds_angstrom": {"Ge11": 1.571}}, {"atom": "Si100", "bonds_angstrom": {"O150": 1.603, "O202": 1.611, "O140": 1.623, "Ge8": 2.353}, "bond_angles_degrees": [96.8, 102.0, 111.5, 113.4, 113.6, 118.3]}]}, "near_atoms_in_HSE06_angstrom": {"start": {"H204": [-0.37, -0.86, -0.24], "O202": [-0.74, -0.15, -0.86], "H203": [-0.55, -0.36, -1.81], "Si100": [-2.0, 0.91, -0.15], "O155": [0.32, -1.92, 0.97], "Ge3": [1.64, -1.08, 1.9], "Ge8": [-0.91, 2.24, 1.45], "O150": [-2.71, -0.06, 0.86], "O187": [2.74, -0.57, 0.61], "Ge11": [0.38, 0.69, 2.97], "O132": [2.08, 2.01, 0.56], "Si124": [3.07, 0.85, -0.03], "O145": [0.0, 3.51, 0.54], "O133": [-0.12, -0.95, -3.39], "O185": [1.48, 3.05, -1.74], "O140": [-2.92, 1.49, -1.32], "O183": [-2.55, -2.58, -1.01], "Ge6": [-0.55, -3.4, 1.59], "O188": [1.26, 1.27, -3.63], "O143": [-0.5, -3.38, -2.51], "Ge7": [-3.96, -1.08, 1.61], "Si127": [-1.52, -3.83, -1.33], "Si111": [0.98, -0.15, -4.32], "Si130": [-0.84, -2.4, -3.74], "Ge24": [-1.03, -0.89, 4.34], "O192": [-3.1, 0.22, -3.54], "Si113": [-3.51, 1.61, -2.84], "O168": [-2.43, -2.26, -3.8]}, "top, those over 0.1 Å from the start": {"H204": [0.0, 0.0, 0.0], "O202": [-0.77, 0.39, -1.01], "H203": [-0.7, -0.13, -1.84], "Si100": [-2.12, 1.03, -0.22], "O155": [0.6, -2.36, 1.07], "O150": [-2.81, -0.1, 0.63], "Ge11": [0.33, 0.61, 2.84], "O140": [-3.13, 1.75, -1.25], "Ge6": [-0.53, -3.59, 1.63], "O192": [-3.16, 0.23, -3.33], "Si113": [-3.6, 1.68, -2.8]}, "end, those over 0.1 Å from the start": {"H204": [0.44, 0.11, 1.52], "O202": [-0.76, 0.61, -1.13], "H203": [-0.74, 0.04, -1.91], "Si100": [-2.07, 1.05, -0.29], "O155": [0.65, -2.3, 1.21], "Ge3": [1.75, -1.24, 2.11], "Ge8": [-1.15, 2.43, 1.38], "O150": [-2.61, -0.1, 0.68], "O187": [2.74, -0.53, 0.82], "Ge11": [0.1, 0.82, 2.88], "O132": [1.97, 2.03, 0.64], "Si124": [2.96, 0.85, 0.05], "O145": [-0.07, 3.62, 0.58], "O140": [-3.26, 1.65, -1.22], "Ge6": [-0.51, -3.55, 1.64], "Ge7": [-3.85, -1.04, 1.51], "O192": [-3.13, 0.23, -3.39], "Si113": [-3.62, 1.64, -2.8]}}, "other_routes_in_r²SCAN": ["Its end relaxed to quite another structure.", "Its end relaxed to quite another structure."], "run_times": ["r²SCAN relaxation in our DFT code (201 atoms): 65 s on 16 vCPUs (AMD EPYC).", "r²SCAN single point with a search for lower states in our DFT code, 2 runs (200 to 201 atoms): 143 to 608 s each on 16 vCPUs (AMD EPYC, Intel Xeon).", "sketches of the reaction's routes from a model of springs: 5 s on 2 vCPUs (AMD EPYC).", "searches for saddles and their ends with a learned potential, and not DFT (203 atoms): 150 s on one shared H100.", "r²SCAN single point in our DFT code, 8 runs (203 atoms): 92 to 211 s each on 16 vCPUs (AMD EPYC, Intel Xeon, Intel Xeon 6975P-C).", "r²SCAN relaxation of a reaction's end in our DFT code, 10 runs (200 to 203 atoms): 228 to 888 s each on 16 vCPUs (AMD EPYC, Intel Xeon, Intel Xeon Platinum 8488C).", "search of the reaction's routes with the learned potential PET-MAD (203 atoms): 1,182 s on 16 vCPUs (AMD EPYC).", "r²SCAN relaxation of a reaction's end in our DFT code, 8 runs (203 atoms): 15 to 45 s each on one H100.", "r²SCAN elastic band in our DFT code (203 atoms): 123 s on one H100.", "r²SCAN single point with a search for lower states in our DFT code, 3 runs (203 atoms): 16 to 18 s each on one H100.", "HSE06 relaxation in our DFT code (201 atoms): 404 s on 16 vCPUs (AMD EPYC).", "HSE06 single point with a search for lower states in our DFT code (201 atoms): 45 s on one H200.", "HSE06 relaxation of a reaction's end in our DFT code, 3 runs (200 to 203 atoms): 22 to 37 s each on one H100.", "HSE06 elastic band in our DFT code (203 atoms): 352 s on one H100.", "HSE06 single point with a search for lower states in our DFT code, 4 runs (200 to 203 atoms): 50 to 78 s each on one H100.", "HISS single point with a search for lower states in our DFT code, 4 runs (200 to 203 atoms): 54 to 71 s each on one H100.", "HISS single point with a search for lower states in our DFT code (201 atoms): 64 s on one H200.", "RPBE single point with a search for lower states in our DFT code, 3 runs (203 atoms): 14 to 24 s each on one H100.", "RPBE single point with a search for lower states in our DFT code, 2 runs (200 to 201 atoms): 206 to 804 s each on 16 vCPUs (Intel Xeon).", "r²SCAN+rVV10 single point with a search for lower states in our DFT code, 3 runs (203 atoms): 16 to 19 s each on one H100.", "r²SCAN+rVV10 single point with a search for lower states in our DFT code, 2 runs (200 to 201 atoms): 359 to 495 s each on 16 vCPUs (AMD EPYC 9755, Intel Xeon).", "LC-ωPBE single point with a search for lower states in our DFT code, 5 runs (200 to 203 atoms): 75 to 167 s each on one H100.", "r²SCAN displacements of hydrogen in our DFT code, 3 runs (203 atoms): 445 to 1,389 s each on 16 vCPUs (AMD EPYC, AMD EPYC 9755, Intel Xeon)."]}